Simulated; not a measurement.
{"formula": "ZnMnP2O7", "space_group": "P-1", "property": "magnetic ordering temperature, exchange couplings and magnons", "method": {"name": "r²SCAN+U (U = 1.7 eV on Mn) fit to collinear orders' energies, with a classical Monte Carlo", "program": "The DFT code and UppASD 6.0.2", "known_error": "On oxides and fluorides with a U it was mostly too low, and came within a quarter of the measured ordering temperature for 7 of 9 in our first test but only 1 of 11 in a second, where it gave 0.1 to 2 times the measured one, and it was far too high for a ferromagnetic iodide."}, "notes": ["The couplings are from the energies of collinear orders, with the relaxed crystal held. 22 runs were made, in cells of up to 44 atoms. The k-meshes have 20 to 48 points.", "The magnons are from linear spin-wave theory without anisotropy.", "The Curie–Weiss temperature is much rougher than an ordering temperature, and can have the wrong sign where couplings compete.", "A coupling's neighbours are the number of such pairs that an atom of its first site has, on average.", "With the same couplings, quantum spins S would have mean-field and Curie–Weiss temperatures (S + 1)/S times as large as these classical ones.", "With a U the couplings and magnons may still be too strong. Classical spins order too low, which can hide that in the temperature.", "The remaining notes are on the crystal's structure and ground state.", "In our tests on oxides of divalent Mn or Ni, the gap in r²SCAN with a U was mostly too narrow, by up to 1.8 eV.", "r²SCAN+U can choose the wrong magnetic order, or give one to a crystal that really has none."], "caution": "Some of these results are doubtful; see the notes after them.", "values": {"neel_temperature_K": 4.9, "mean_field_temperature_K": 10.0, "curie_weiss_temperature_K": -4.3, "model_keeps_the_order": true, "magnon_bandwidth_meV": 1.3, "fastest_magnon_speed_km_per_s": 0.51, "slowest_magnon_speed_km_per_s": 0.11, "mean_spins_with_what_they_induce_μB": {"Mn": 5.0}, "chief_couplings": [{"pair": "Mn–Mn", "distance_Å": 3.53, "neighbours": 1, "spins": "parallel", "J_meV": 0.79}, {"pair": "Mn–Mn", "distance_Å": 5.01, "neighbours": 1, "spins": "parallel", "J_meV": -0.06}, {"pair": "Mn–Mn", "distance_Å": 5.18, "neighbours": 1, "spins": "opposed", "J_meV": -1.05}, {"pair": "Mn–Mn", "distance_Å": 5.35, "neighbours": 2, "spins": "opposed", "J_meV": 0.04}, {"pair": "Mn–Mn", "distance_Å": 5.52, "neighbours": 1, "spins": "parallel", "J_meV": 0.03}, {"pair": "Mn–Mn", "distance_Å": 5.61, "neighbours": 1, "spins": "opposed", "J_meV": -0.16}, {"pair": "Mn–Mn", "distance_Å": 6.13, "neighbours": 1, "spins": "opposed", "J_meV": -0.02}, {"pair": "Mn–Mn", "distance_Å": 6.5, "neighbours": 2, "spins": "opposed", "J_meV": -0.34}, {"pair": "Mn–Mn", "distance_Å": 7.44, "neighbours": 2, "spins": "parallel", "J_meV": -0.01}]}, "structure": {"cell": {"a": 5.353, "b": 6.5, "c": 7.444, "alpha": 80.39, "beta": 84.83, "gamma": 72.67}, "sites": [["Zn", "2i", 0.1801, 0.3478, 0.3523], ["Mn", "2i", 0.2011, 0.8436, 0.8408], ["P", "2i", 0.2819, 0.8104, 0.3938], ["P", "2i", 0.2869, 0.315, 0.9135], ["O", "2i", 0.1151, 0.6521, 0.4233], ["O", "2i", 0.1208, 0.0457, 0.3369], ["O", "2i", 0.1317, 0.5404, 0.8268], ["O", "2i", 0.1367, 0.1478, 0.9277], ["O", "2i", 0.4018, 0.3149, 0.0941], ["O", "2i", 0.4602, 0.7553, 0.216], ["O", "2i", 0.4491, 0.7851, 0.5549]], "relaxed_in": "r²SCAN+U (U = 1.7 eV on Mn)", "starting_structure": "a calculated one from the Materials Project"}, "ground_state": {"method": "r²SCAN+U", "program": "dft", "energy_above_hull_meV_per_atom": 8, "magnetic_order": "antiferromagnetic"}, "notes_on_the_results": {"notes": ["They are fitted to E = −Σ J e·e over pairs of unit vectors, so a positive J favours parallel spins. There are 11 couplings, out to 7.4 Å, which take in those of longer bonds. Of the couplings, 2 are too small to tell from none, and taken as none. The fit has no separate term for one bond within that reach, at 7.44 Å, so its coupling is either missing or taken in by others. The fit misses the energies by 0.00 meV per spin, where those energies span 2.6 meV per spin.", "All of one atom's couplings add up to: Mn +2.58 meV. In such a sum each counts as positive where it favours this order. In the model, parallel spins lie 1.8 meV per spin above this order, with the structure held.", "In the model this order is stable against every small turn, so no spiral, canting or other order lies lower.", "The remaining notes are on the crystal's structure and ground state.", "The crystal lies 8 meV per atom above another structure of this formula, one from the Materials Project in space group P2_1/c."]}, "run_times": {"this_property": ["r²SCAN+U single point, 22 runs (spin-polarised): from 10 s (22 atoms, 48 k-points) to 22 s (44 atoms, 36 k-points) on 16 vCPUs, summing to 6.2 min.", "UppASD, classical Heisenberg Monte Carlo temperature scan with the model's ground state and spin waves (4 spins and 24 couplings per cell, supercells of some thousands of spins): 17 s on 16 vCPUs (Intel Xeon).", "Together these used 1.7 vCPU-hours."]}}